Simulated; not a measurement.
{"material": "amorphous SiO₂/largely crystalline HfO₂ with an oxide layer of 75% Ag and 25% B", "family": "dipole layers between amorphous silica and largely crystalline hafnia", "design": {"dopant": "B", "codopant": "Ag", "share": 75}, "added_cations_1e14_per_cm2": {"Ag": 5.44, "B": 1.81}, "method": "Learned potentials made this structure. NEP89 quenched the two films, and PET-MAD relaxed them, and then, with every mass set to 25 u, melted the middle of the stack at 5000 K, held it at 3200 K for 4.5 ps, cooled it to 1400 K in 9 ps and then to 100 K, and relaxed it. r²SCAN at 500 eV (PAW, Γ point, dipole correction) then relaxed it for up to 12 steps, towards 0.12 eV/Å. Atoms tagged 0 stayed where the potentials put them, and those tagged 2 moved as one body. The undoped stacks' and crystalline oxides' values were calculated beforehand in the DFT code, with the same PAW files. A threshold shift is the vacuum step of a blank, which is the same stack with a layer of HfO₂, less this stack's.", "check_against_measurements": "This method missed its check: for six elements, differences between mean shifts were 0.32 V off, where 0.25 was allowed and predicting no change gives 0.44. That supports a large change's direction, and not its size. The other quantities are unchecked. No measured shift was compared for Ag. No measured shift was compared for B.", "limits": "There is no silicon channel, gate metal or fixed charge, and the layer was put at the interface by hand. The potentials have no explicit long-range electrostatics. PET-MAD's energies favour large dipoles more than r²SCAN's do, so it probably exaggerates differences between layers. The slab's free faces can set its gap. The melt's height is fixed by an assumed volume for each oxide, which the added thickness mostly repeats.", "note": "This is one small glass. Its step scatters from glass to glass by 0.6 to 1.2 V, depending on the layer, so only the mean of many is a prediction. A state's shares are as the DFT code divides it among the atoms, and another division would give other shares.", "zero_of_the_shifts": "The blank only adds HfO₂ to HfO₂, which should shift nothing, yet its vacuum step lies 0.26 ± 0.05 V from that of the stack with no layer, for an unknown cause. So the zero of these shifts is unsure by about that much, and those from the blank were mostly more negative than the measured ones.", "threshold_shift_of_all_cells_V": {"mean": -0.777, "standard_error": 0.094, "cells": 124, "mean_from_the_stack_with_no_layer": -0.51}, "r2SCAN": {"vacuum_step_hafnia_less_silica_eV": -3.032, "slab_gap_eV": 1.53, "highest_filled_state_shares": {"O": 0.45, "Si": 0.02, "Hf": 0.0, "B": 0.0, "Ag": 0.53}, "lowest_empty_state_shares": {"O": 0.42, "Si": 0.0, "Hf": 0.57, "B": 0.0, "Ag": 0.01}, "threshold_shift_V": 1.766, "largest_force_left_eV_per_angstrom": 0.053, "dopants": {"Ag": {"effective_coordination_number": 2.76, "oxygen_bond_angstrom": 2.296, "share_of_its_oxygens_on_Si": 0.71, "share_of_its_oxygens_on_Hf": 0.53}, "B": {"effective_coordination_number": 2.98, "oxygen_bond_angstrom": 1.377, "share_of_its_oxygens_on_Si": 0.5, "share_of_its_oxygens_on_Hf": 0.5}}, "Si_O_Si_bridges": 42, "oxygens_on_one_Si": 13, "O_O_bonds": 0}, "structure_from_the_learned_potentials": {"cell_angstrom": [10.5, 10.5, 29.0], "elements": "O O Si O O O O O O Si Si O Si Si Si O O O Si O O O Si O O O Si Si O O Si O O O Si O Si O O Si O O O O O Si O Si O Si Si O O Si Si Si O O O O O Si O O O O Si Si O O O O Hf O O Hf Hf O O Hf O O O Hf O O O O O O O O O Hf O O O Hf Hf O O Hf O Hf O O Hf O Hf O Hf O O O Hf O Hf Hf O O O O O Hf Hf O Hf Hf Hf Hf O O O O O O Hf O O O O Hf O O B O Ag Ag B O O Ag Ag Ag O O O Ag", "tags": "01111011100000101111101111100001011011100010001001100011011011101101010121122121111122211211222211222111122221212111122222112112111111221122222211111111111111", "positions_angstrom": [[4.499, 5.243, 8.303], [2.131, 2.488, 9.756], [5.017, 4.959, 14.178], [5.76, 7.034, 16.702], [3.358, 8.124, 12.249], [5.368, 9.921, 8.133], [8.152, 1.717, 11.372], [9.78, 4.041, 12.866], [9.15, 7.962, 10.238], [0.792, 3.009, 8.954], [7.914, 2.068, 6.679], [8.447, 5.785, 8.813], [2.76, 0.124, 5.939], [0.438, 2.083, 6.169], [8.828, 6.379, 10.247], [2.792, 8.955, 5.526], [9.95, 8.337, 12.818], [7.623, 6.118, 11.296], [10.18, 8.73, 11.255], [9.888, 10.319, 11.082], [7.707, 9.795, 12.579], [0.823, 3.657, 5.784], [2.766, 8.189, 10.732], [5.985, 1.133, 10.127], [9.413, 0.786, 13.536], [10.178, 5.703, 10.85], [2.633, 2.924, 11.216], [3.788, 9.513, 8.327], [1.086, 4.467, 8.235], [6.609, 2.054, 5.674], [2.963, 7.455, 6.356], [5.597, 7.542, 9.416], [4.731, 3.863, 6.049], [6.272, 4.967, 13.133], [4.578, 6.34, 9.572], [4.02, 1.155, 5.52], [3.64, 7.899, 13.817], [4.594, 9.124, 14.263], [5.883, 1.887, 12.664], [8.201, 5.135, 7.356], [9.337, 1.757, 5.926], [6.716, 5.608, 6.787], [1.62, 4.11, 11.696], [8.079, 3.522, 7.383], [2.84, 0.066, 7.558], [6.01, 0.874, 8.549], [5.006, 5.563, 10.947], [5.057, 2.26, 6.207], [9.622, 5.495, 6.585], [10.487, 4.215, 11.446], [6.611, 2.154, 11.231], [3.342, 8.028, 7.834], [1.396, 0.926, 5.479], [5.08, 5.308, 6.774], [4.286, 2.245, 12.962], [7.249, 7.51, 16.389], [7.493, 1.018, 7.87], [2.692, 1.783, 12.469], [4.212, 6.387, 14.087], [1.676, 6.366, 6.373], [3.049, 6.774, 10.019], [6.402, 5.076, 11.506], [10.195, 3.213, 10.144], [4.261, 6.503, 5.976], [3.404, 9.459, 9.919], [7.523, 8.267, 15.027], [0.707, 5.04, 6.723], [8.748, 0.436, 12.075], [0.707, 1.94, 7.751], [4.218, 3.087, 11.395], [5.08, 1.998, 7.82], [6.797, 3.689, 10.794], [9.068, 4.617, 21.982], [0.031, 4.183, 17.79], [5.418, 10.439, 16.029], [3.816, 2.03, 23.088], [7.316, 2.031, 23.09], [4.262, 1.047, 14.287], [5.565, 5.979, 23.463], [2.263, 10.351, 18.031], [2.073, 9.49, 19.933], [4.148, 0.833, 18.546], [7.499, 8.618, 17.717], [8.881, 10.438, 17.992], [0.312, 8.753, 21.706], [9.069, 3.174, 23.512], [3.816, 8.752, 21.703], [0.145, 8.897, 15.33], [2.124, 9.999, 16.057], [3.82, 6.031, 21.504], [8.312, 6.229, 16.398], [3.731, 8.842, 17.984], [7.31, 8.751, 21.705], [9.06, 9.865, 21.989], [7.314, 6.032, 21.504], [9.061, 0.731, 23.462], [5.671, 8.77, 19.782], [0.348, 8.199, 19.594], [5.564, 9.869, 21.992], [7.32, 3.502, 21.696], [2.065, 3.172, 23.506], [0.38, 3.052, 19.316], [6.964, 0.748, 18.588], [5.59, 5.154, 17.586], [9.367, 6.884, 19.115], [0.316, 6.033, 21.503], [5.568, 4.619, 21.981], [5.564, 0.734, 23.469], [0.313, 7.276, 23.092], [9.344, 1.654, 18.945], [3.814, 7.277, 23.092], [4.404, 6.06, 18.864], [9.06, 8.42, 23.517], [5.591, 3.298, 19.908], [8.863, 5.202, 18.066], [8.908, 9.298, 19.911], [5.472, 9.934, 17.948], [0.314, 2.029, 23.086], [2.064, 5.977, 23.459], [3.818, 3.501, 21.694], [2.064, 0.73, 23.459], [0.312, 0.782, 21.503], [8.614, 0.233, 16.093], [7.425, 2.572, 19.487], [7.31, 7.276, 23.093], [0.273, 9.562, 18.096], [3.618, 7.608, 19.598], [2.064, 9.864, 21.987], [8.975, 9.446, 14.386], [7.468, 7.72, 19.705], [7.036, 5.987, 18.848], [8.978, 4.049, 19.902], [2.113, 3.949, 19.939], [1.78, 1.745, 18.618], [3.822, 0.782, 21.505], [2.064, 8.42, 23.515], [3.676, 2.747, 19.339], [7.352, 3.677, 17.775], [7.311, 0.782, 21.506], [0.316, 3.502, 21.692], [5.561, 8.423, 23.521], [2.068, 4.616, 21.981], [9.064, 5.979, 23.461], [5.567, 3.176, 23.507], [1.492, 9.003, 15.348], [4.1, 3.682, 17.711], [0.534, 6.445, 13.394], [4.154, 2.37, 16.049], [4.751, 10.359, 14.819], [4.09, 3.636, 13.879], [5.681, 4.638, 15.608], [6.469, 8.696, 11.026], [0.873, 1.498, 13.485], [8.633, 5.142, 14.335], [2.218, 8.022, 14.633], [1.179, 8.404, 10.817], [1.798, 6.977, 19.254], [7.252, 2.101, 15.901]]}, "structure_after_r2SCAN": {"cell_angstrom": [10.5, 10.5, 29.0], "elements": "O O Si O O O O O O Si Si O Si Si Si O O O Si O O O Si O O O Si Si O O Si O O O Si O Si O O Si O O O O O Si O Si O Si Si O O Si Si Si O O O O O Si O O O O Si Si O O O O Hf O O Hf Hf O O Hf O O O Hf O O O O O O O O O Hf O O O Hf Hf O O Hf O Hf O O Hf O Hf O Hf O O O Hf O Hf Hf O O O O O Hf Hf O Hf Hf Hf Hf O O O O O O Hf O O O O Hf O O B O Ag Ag B O O Ag Ag Ag O O O Ag", "tags": "01111011100000101111101111100001011011100010001001100011011011101101010121122121111122211211222211222111122221212111122222112112111111221122222211111111111111", "positions_angstrom": [[4.499, 5.243, 8.303], [2.147, 2.461, 9.709], [4.891, 4.7, 14.115], [5.583, 6.717, 16.759], [3.265, 8.025, 12.228], [5.368, 9.921, 8.133], [8.153, 1.604, 11.622], [9.842, 3.941, 12.883], [9.102, 7.87, 10.284], [0.792, 3.009, 8.954], [7.914, 2.068, 6.679], [8.447, 5.785, 8.813], [2.76, 0.124, 5.939], [0.438, 2.083, 6.169], [8.814, 6.284, 10.278], [2.792, 8.955, 5.526], [9.964, 8.164, 12.815], [7.624, 5.956, 11.337], [10.168, 8.615, 11.263], [9.828, 10.203, 11.173], [7.657, 9.619, 12.686], [0.823, 3.657, 5.784], [2.737, 8.136, 10.689], [6.057, 1.042, 10.142], [9.44, 0.473, 13.701], [10.179, 5.622, 10.868], [2.634, 2.818, 11.182], [3.788, 9.513, 8.327], [1.086, 4.467, 8.235], [6.609, 2.054, 5.674], [2.963, 7.455, 6.356], [5.604, 7.493, 9.456], [4.731, 3.863, 6.049], [6.189, 4.754, 13.127], [4.585, 6.294, 9.581], [4.02, 1.155, 5.52], [3.512, 7.623, 13.752], [4.481, 8.779, 14.327], [5.835, 1.678, 12.7], [8.201, 5.135, 7.356], [9.337, 1.757, 5.926], [6.716, 5.608, 6.787], [1.651, 4.012, 11.699], [8.079, 3.522, 7.383], [2.84, 0.066, 7.558], [6.01, 0.874, 8.549], [5.004, 5.436, 10.916], [5.057, 2.26, 6.207], [9.622, 5.495, 6.585], [10.52, 4.137, 11.45], [6.63, 2.008, 11.304], [3.342, 8.028, 7.834], [1.396, 0.926, 5.479], [5.08, 5.308, 6.774], [4.224, 2.001, 12.903], [7.093, 7.068, 16.368], [7.493, 1.018, 7.87], [2.637, 1.596, 12.372], [4.069, 6.104, 13.973], [1.676, 6.366, 6.373], [3.053, 6.719, 10.005], [6.38, 4.934, 11.505], [10.201, 3.145, 10.158], [4.261, 6.503, 5.976], [3.398, 9.423, 9.926], [7.45, 7.821, 15.022], [0.707, 5.04, 6.723], [8.726, 0.263, 12.229], [0.707, 1.94, 7.751], [4.219, 2.918, 11.398], [5.08, 1.998, 7.82], [6.811, 3.534, 10.845], [8.862, 3.874, 21.987], [-0.196, 3.61, 17.741], [5.261, 10.142, 16.033], [3.611, 1.287, 23.093], [7.111, 1.288, 23.095], [4.152, 0.71, 14.202], [5.36, 5.236, 23.468], [2.044, 9.822, 18.028], [1.873, 8.884, 19.931], [3.947, 0.296, 18.528], [7.385, 8.125, 17.724], [8.698, 9.9, 18.007], [0.107, 8.011, 21.711], [8.863, 2.432, 23.517], [3.61, 8.01, 21.708], [-0.008, 8.344, 15.384], [1.921, 9.567, 16.062], [3.614, 5.288, 21.509], [8.067, 5.725, 16.42], [3.514, 8.325, 17.964], [7.105, 8.009, 21.71], [8.855, 9.123, 21.994], [7.108, 5.29, 21.509], [8.856, -0.012, 23.467], [5.472, 8.241, 19.775], [0.141, 7.615, 19.561], [5.358, 9.126, 21.997], [7.115, 2.76, 21.701], [1.86, 2.43, 23.511], [0.168, 2.505, 19.274], [6.761, 0.198, 18.571], [5.398, 4.718, 17.538], [9.161, 6.306, 19.108], [0.111, 5.291, 21.508], [5.363, 3.876, 21.986], [5.359, -0.009, 23.474], [0.107, 6.533, 23.097], [9.14, 1.099, 18.996], [3.609, 6.534, 23.097], [4.2, 5.573, 18.818], [8.855, 7.678, 23.522], [5.378, 2.757, 19.919], [8.649, 4.641, 18.036], [8.723, 8.7, 19.931], [5.267, 9.403, 17.894], [0.109, 1.287, 23.091], [1.858, 5.234, 23.464], [3.613, 2.758, 21.699], [1.859, -0.012, 23.464], [0.107, 0.039, 21.508], [8.483, -0.244, 16.136], [7.21, 2.028, 19.419], [7.105, 6.534, 23.098], [0.08, 9.005, 18.1], [3.394, 7.091, 19.566], [1.858, 9.122, 21.992], [8.889, 9.066, 14.396], [7.262, 7.168, 19.664], [6.831, 5.438, 18.84], [8.769, 3.487, 19.883], [1.91, 3.36, 19.931], [1.568, 1.209, 18.58], [3.616, 0.039, 21.51], [1.858, 7.677, 23.52], [3.486, 2.208, 19.272], [7.132, 3.141, 17.749], [7.106, 0.04, 21.511], [0.111, 2.76, 21.697], [5.356, 7.681, 23.526], [1.862, 3.874, 21.986], [8.859, 5.236, 23.466], [5.361, 2.434, 23.512], [1.326, 8.551, 15.339], [3.946, 3.191, 17.69], [0.346, 6.156, 13.537], [3.839, 2.026, 15.944], [4.615, 10.044, 14.796], [3.99, 3.35, 13.867], [5.495, 4.391, 15.573], [6.465, 8.602, 11.058], [0.879, 1.172, 13.396], [8.482, 4.84, 14.29], [2.084, 7.668, 14.565], [1.148, 8.358, 10.739], [1.592, 6.385, 19.279], [6.963, 1.507, 15.698]]}, "run_times": ["melt and quench of 2 cells with the learned potential PET-MAD, 64 runs (158 atoms): 3,214 to 6,331 s each on 4 vCPUs (AMD EPYC, Intel Xeon).", "r²SCAN relaxation, 126 runs (158 atoms): 135 to 856 s each on 16 vCPUs (AMD EPYC, Intel Xeon).", "HSE06 single point, 4 runs (158 atoms): 378 to 540 s each on 16 vCPUs (AMD EPYC)."]}